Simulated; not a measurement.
{"formula": "KPb2(CO3)2F", "space_group": "P6_3/mmc", "property": "refractive index and optical absorption", "method": {"name": "r²SCAN with spin–orbit coupling, by independent particles, with the shift that would give HSE06's gap without the coupling, and without excitons, local fields or phonons", "program": "dft", "known_error": "In our tests it missed 15 measured gaps of compounds of Tl, Pb or Bi by 0.4 eV on average, mostly too low, and eight refractive indices were 4% too high."}, "notes": ["Each transition is smeared by 0.1 eV, which limits how well an onset is placed.", "Local fields would lower the index and the absorption most for light polarised perpendicular to its layers. In our tests on four layered semiconductors, that index less the one within the layers was 0.2 to 0.6 too high, so a large birefringence may be half the real one, and a small one many times too small or of the wrong sign.", "In our tests on five halides of Tl or Pb, HSE06's gap with the coupling was 0.4 to 1.0 eV narrower than the measured one.", "The remaining notes are on the crystal's structure and ground state.", "The gap in r²SCAN+rVV10 is typically 20 to 30% too narrow, by our tests.", "With spin–orbit coupling a gap in r²SCAN+rVV10 is usually too narrow, so it needn't be nearer the real one than the gap without."], "structure": {"cell": {"a": 5.272, "c": 13.755}, "sites": [["K", "2c", "1/3", "2/3", 0.25], ["Pb", "4f", "1/3", "2/3", 0.5803], ["C", "4e", 0, 0, 0.1057], ["O", "12k", 0.141, 0.282, 0.1052], ["F", "2d", "1/3", "2/3", 0.75]], "relaxed_in": "r²SCAN+rVV10", "starting_structure": "a measured one from the Crystallography Open Database"}, "values": {"refractive_index_at_long_wavelengths": 1.91, "electronic_permittivity": 3.67, "refractive_index_at_589_nm": 1.96, "refractive_index_at_589_nm_by_polarisation": {"across c": 2.04, "along c": 1.79}, "birefringence_at_long_wavelengths": 0.224, "birefringence_at_589_nm": 0.247, "abbe_number": 26, "onset_of_direct_absorption_at_1_per_μm_eV": 4.78, "onset_above_band_gap_eV": 0.65, "onset_of_direct_absorption_at_10_per_μm_eV": 4.9, "direct_absorption_at_589_nm_per_μm": 0, "efficiency_of_an_ideal_solar_cell_0.5_μm_thick_by_direct_absorption_percent": 0.0}, "ground_state": {"method": "r²SCAN+rVV10", "program": "dft", "energy_above_hull_meV_per_atom": 0, "magnetic_order": "none"}, "notes_on_the_results": {"notes": ["Every transition is moved up by 1.05 eV, which without the coupling would make the least direct gap 4.90 eV, as in HSE06. The coupling narrows r²SCAN's least direct gap by 0.31 eV, to 3.54 eV, which the shift makes 4.59 eV. It narrows r²SCAN's band gap by 0.33 eV, and the same change turns the 4.47 eV in HSE06 into 4.14 eV.", "The polarisations' onsets lie close together: their spread, from where one reaches 1 per μm to where all do, is 0.01 eV.", "Up to 12 eV, the mean ε₂, smoothed, has peaks of 4.3 at 5.5 eV, 4.1 at 6.3 eV and 5.8 at 9.2 eV.", "Without the coupling, by the same functional and shift, absorption would reach 1 per μm at 5.37 eV, which is 0.90 eV above its band gap of 4.47 eV; the spread between polarisations would be 0.14 eV; the index at 589 nm would be 1.92; the Abbe number would be 31.7; a film's efficiency would be 0.0%."]}, "run_times": {"this_property": ["r²SCAN single point, 2 runs (24 atoms): 9 s (50 k-points) and 12 s (147 k-points) on 4 vCPUs (Intel Xeon 6975P-C).", "r²SCAN single point with band energies, 3 runs (24 atoms, 50 k-points): from 8 s (bands at 14 k-points) to 19 s (bands at 39 k-points) on 4 vCPUs, summing to 42 s.", "HSE06 single point with band energies (24 atoms, 32 k-points, bands at 3 k-points): 30 s on 16 vCPUs (AMD EPYC).", "r²SCAN+SOC single point with band energies (24 atoms, 50 k-points, with a search for the band edges over many further k-points): 17 s on 16 vCPUs (AMD EPYC).", "r²SCAN+SOC single point with independent-particle optics (24 atoms, 108 k-points, 6,912-point k-mesh for the optics, 144 empty bands): 70 min on 32 vCPUs (AMD EPYC).", "r²SCAN single point with independent-particle optics (24 atoms, 108 k-points, 6,912-point k-mesh for the optics, 72 empty bands): 4.0 min on 16 vCPUs (AMD EPYC).", "r²SCAN single point with independent-particle optics (24 atoms, 54 k-points, 72 empty bands): 6.6 min on 4 vCPUs (AMD EPYC).", "Together these used 39 vCPU-hours."]}}